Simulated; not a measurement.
{"formula": "Ti3PtO", "space_group": "Cmcm", "property": "magnetic ground state among collinear orders", "method": {"name": "r²SCAN", "program": "dft", "known_error": "On metals with no moment on V to Ni or in an f shell in our tests, it told rightly whether a magnet has a net moment or is an antiferromagnet in 4 of 7, gave moments to 7 of 18 that have no magnetic order, and made weak magnets' moments several times too large. Its competing phases and elements may have used any of our builds. Put on one zero, their energies agreed within 0.13 meV per atom in nine of ten, but about one magnetic run in fifty ended in another state."}, "notes": ["The values leave out spin–orbit coupling."], "caution": "Some of these results are doubtful; see the notes after them.", "structure": {"cell": {"a": 3.1, "b": 10.613, "c": 8.311}, "sites": [["Ti", "4c", 0, 0.0436, 0.25], ["Ti", "8f", 0, 0.3723, 0.0488], ["Pt", "4c", 0, 0.7502, 0.25], ["O", "4a", 0, 0, 0]], "relaxed_in": "r²SCAN", "starting_structure": "a calculated one from the Open Quantum Materials Database"}, "values": {"magnetic_order": "none", "kind_of_order_is_decided_in_this_method": true, "net_moment_μB_per_formula_unit": 0.0}, "ground_state": {"method": "r²SCAN", "program": "dft", "energy_above_hull_meV_per_atom": 25}, "notes_on_the_results": {"notes": ["The crystal lies 25 meV per atom above another structure of this formula, one built by analogy in space group I4/mcm.", "No lower state came from starting with parallel or opposed spins."]}}